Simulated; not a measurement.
{"formula": "ScRuCu4", "space_group": "F-43m", "property": "electric field gradients and quadrupole couplings", "method": {"name": "r²SCAN", "program": "dft", "known_error": "In our tests on 74 crystals, 83 quadrupole couplings of various elements lay typically 10% from the measured ones, and within 25% four times in five, though small ones can be far off."}, "notes": ["The gradients are for atoms at rest. Vzz is the tensor's principal value of largest size. A coupling is the size of eQVzz/h, for the isotope's tabulated quadrupole moment Q (Stone, IAEA, INDC(NDS)-0833, 2021)."], "structure": {"cell": {"a": 6.81}, "sites": [["Sc", "4a", 0, 0, 0], ["Ru", "4c", 0.25, 0.25, 0.25], ["Cu", "16e", 0.6245, 0.6245, 0.6245]], "relaxed_in": "r²SCAN", "starting_structure": "a calculated one from the Alexandria database"}, "values": {"sites": {"Sc": {"Vzz_1e21_V_per_m2": 0.0}, "Ru": {"Vzz_1e21_V_per_m2": 0.0}, "Cu": {"Vzz_1e21_V_per_m2": -0.62, "asymmetry": 0.0, "Vzz_axis": "along ⟨111⟩", "isotope": "63Cu", "quadrupole_coupling_size_MHz": 3.31, "highest_NQR_line_MHz": 1.66}}}, "ground_state": {"method": "r²SCAN", "program": "dft", "energy_above_hull_meV_per_atom": 86, "magnetic_order": "none"}, "notes_on_the_results": {"notes": ["Among the atoms of Cu, Vzz lies along 4 different directions.", "By Löwdin's projections, Cu's d orbitals hold 9.74 electrons, and dxy + dx²−y² − (dxz + dyz)/2 − dz² is +0.01, with z along the axis of Vzz. These counts move charge from anions to cations, so they compare only between sites with like neighbours, and to about 0.03 electron. A positive imbalance makes Vzz more positive, but uneven p orbitals, which aren't counted, often outweigh it."]}, "run_times": {"this_property": ["r²SCAN single point with electric field gradients, 2 runs (6 atoms): 24 s (13×13×13 k-mesh) and 56 s (17×17×17 k-mesh) on 4 vCPUs (Intel Xeon).", "r²SCAN single point (6 atoms, 10×10×10 k-mesh): 25 s on 4 vCPUs (Intel Xeon).", "Together these used 7.0 vCPU-minutes."]}}